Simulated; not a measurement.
{"series": "Ions by the loss of EtCp from M(EtCp)(CO)2, in the gas", "what_changes": "the central atom, M", "about": "These values are gathered from the members' own records, and the series may have further members that aren't given here. A pair of members is compared in the methods that have both. The methods disagree on it if two put it in opposite orders, each by more than any stated margin, and it's otherwise too close to tell if one is within that margin. Signs are counted likewise. A percentage is null where the mean size is within the margin. Agreement between methods doesn't show that they're right.", "quantities": [{"quantity": "the threshold at 0 K of dissociative attachment, with the electron on what is lost, in eV", "methods_and_checks": ["A threshold is the least energy that an electron has to bring for the parts at rest, with no barrier or resonance calculated, and a negative one means that the step gives out energy. Single points in PySCF, in a triple-zeta basis with diffuse functions (quadruple zeta for CCSD(T)), on ωB97X-D3(BJ) structures, with a shared spin–orbit shift and, unless the value is vertical, zero-point energy. A member may never have been made. Each ion has the lowest form that any start reached. Other isomers weren't searched for, and may lie lower. Thresholds of attachment aren't checked against measurements."], "members": [{"member": "e⁻ + Mo(EtCp)(CO)2 → Mo(CO)2 + EtCp⁻", "note": "The singlet of Mo(CO)2 lies too close to its triplet to be sure of its spin.", "ωB97M-V": 2.82, "PBE0-D3(BJ)": 2.7, "r²SCAN-D4": 2.62, "B2GP-PLYP-D3(BJ)": 2.93}, {"member": "e⁻ + Ru(EtCp)(CO)2 → Ru(CO)2 + EtCp⁻", "ωB97M-V": 2.51, "PBE0-D3(BJ)": 2.45, "r²SCAN-D4": 2.45, "B2GP-PLYP-D3(BJ)": 2.49}, {"member": "e⁻ + Rh(EtCp)(CO)2 → Rh(CO)2 + EtCp⁻", "ωB97M-V": 2.07, "PBE0-D3(BJ)": 2.06, "r²SCAN-D4": 2.13, "B2GP-PLYP-D3(BJ)": 2.4}, {"member": "e⁻ + Ir(EtCp)(CO)2 → Ir(CO)2 + EtCp⁻", "ωB97M-V": 2.38, "PBE0-D3(BJ)": 2.54, "r²SCAN-D4": 2.51, "B2GP-PLYP-D3(BJ)": 2.72}], "agreement": {"margin": 0.05, "all methods": {"on_each_member's_sign": {"agree": 4, "disagree": 0}, "on_each_pair's_order": {"agree": 5, "disagree": 1}}, "PBE0-D3(BJ) against ωB97M-V": {"on_each_member's_sign": {"agree": 4, "disagree": 0}, "on_each_pair's_order": {"agree": 5, "disagree": 1}, "mean_difference": -0.0075, "mean_absolute_difference_as_percent_of_the_mean_size": 3.6, "mean_absolute_difference_in_changes_between_members_as_percent_of_their_mean_size": 37.4}, "r²SCAN-D4 against ωB97M-V": {"on_each_member's_sign": {"agree": 4, "disagree": 0}, "on_each_pair's_order": {"agree": 5, "disagree": 1}, "mean_difference": -0.0175, "mean_absolute_difference_as_percent_of_the_mean_size": 4.6, "mean_absolute_difference_in_changes_between_members_as_percent_of_their_mean_size": 46.6}, "B2GP-PLYP-D3(BJ) against ωB97M-V": {"on_each_member's_sign": {"agree": 4, "disagree": 0}, "on_each_pair's_order": {"agree": 5, "disagree": 1}, "mean_difference": 0.19, "mean_absolute_difference_as_percent_of_the_mean_size": 8.2, "mean_absolute_difference_in_changes_between_members_as_percent_of_their_mean_size": 54.6}}}, {"quantity": "the threshold at 0 K of dissociative ionisation, in eV", "methods_and_checks": ["A threshold is the least energy that an electron has to bring for the parts at rest, with no barrier or resonance calculated, and a negative one means that the step gives out energy. Single points in PySCF, in a triple-zeta basis with diffuse functions (quadruple zeta for CCSD(T)), on ωB97X-D3(BJ) structures, with a shared spin–orbit shift and, unless the value is vertical, zero-point energy. A member may never have been made. Each ion has the lowest form that any start reached. Other isomers weren't searched for, and may lie lower. The check that follows covers only the members that are marked as within it. On 16 measured thresholds of dissociative ionisation (of halomethanes, three hydrides and three carbonyls), ωB97M-V is off by a mean of 0.25 eV (2.1%), which passes the limit of 3% that was set beforehand, as do its trends."], "members": [{"member": "e⁻ + Mo(EtCp)(CO)2 → Mo(CO)2⁺ + EtCp + 2 e⁻", "ωB97M-V": 11.11, "PBE0-D3(BJ)": 11.39, "r²SCAN-D4": 11.51, "B2GP-PLYP-D3(BJ)": 11.78}, {"member": "e⁻ + Ru(EtCp)(CO)2 → Ru(CO)2⁺ + EtCp + 2 e⁻", "ωB97M-V": 11.38, "PBE0-D3(BJ)": 11.51, "r²SCAN-D4": 11.62, "B2GP-PLYP-D3(BJ)": 12.04}, {"member": "e⁻ + Rh(EtCp)(CO)2 → Rh(CO)2⁺ + EtCp + 2 e⁻", "note": "The methods disagree on the spin of Rh(CO)2⁺: the triplet is lower in ωB97M-V, by up to 0.08 eV. The relaxed Rh(CO)2⁺ is taken as the singlet in every method.", "ωB97M-V": 11.39, "PBE0-D3(BJ)": 11.53, "r²SCAN-D4": 11.71, "B2GP-PLYP-D3(BJ)": 12.11}, {"member": "e⁻ + Ir(EtCp)(CO)2 → Ir(CO)2⁺ + EtCp + 2 e⁻", "note": "The triplet of Ir(CO)2⁺ lies too close to its singlet to be sure of its spin.", "ωB97M-V": 12.53, "PBE0-D3(BJ)": 12.6, "r²SCAN-D4": 12.59, "B2GP-PLYP-D3(BJ)": 12.97}], "agreement": {"margin": 0.05, "all methods": {"on_each_member's_sign": {"agree": 4, "disagree": 0}, "on_each_pair's_order": {"agree": 5, "disagree": 0, "too_close_to_tell": 1}}, "PBE0-D3(BJ) against ωB97M-V": {"on_each_member's_sign": {"agree": 4, "disagree": 0}, "on_each_pair's_order": {"agree": 5, "disagree": 0, "too_close_to_tell": 1}, "mean_difference": 0.155, "mean_absolute_difference_as_percent_of_the_mean_size": 1.3, "mean_absolute_difference_in_changes_between_members_as_percent_of_their_mean_size": 15.0}, "r²SCAN-D4 against ωB97M-V": {"on_each_member's_sign": {"agree": 4, "disagree": 0}, "on_each_pair's_order": {"agree": 5, "disagree": 0, "too_close_to_tell": 1}, "mean_difference": 0.255, "mean_absolute_difference_as_percent_of_the_mean_size": 2.2, "mean_absolute_difference_in_changes_between_members_as_percent_of_their_mean_size": 25.8}, "B2GP-PLYP-D3(BJ) against ωB97M-V": {"on_each_member's_sign": {"agree": 4, "disagree": 0}, "on_each_pair's_order": {"agree": 5, "disagree": 0, "too_close_to_tell": 1}, "mean_difference": 0.622, "mean_absolute_difference_as_percent_of_the_mean_size": 5.4, "mean_absolute_difference_in_changes_between_members_as_percent_of_their_mean_size": 19.9}}}, {"quantity": "the threshold at 0 K of dissociative attachment, with the electron on what remains, in eV", "methods_and_checks": ["A threshold is the least energy that an electron has to bring for the parts at rest, with no barrier or resonance calculated, and a negative one means that the step gives out energy. Single points in PySCF, in a triple-zeta basis with diffuse functions (quadruple zeta for CCSD(T)), on ωB97X-D3(BJ) structures, with a shared spin–orbit shift and, unless the value is vertical, zero-point energy. A member may never have been made. Each ion has the lowest form that any start reached. Other isomers weren't searched for, and may lie lower. Thresholds of attachment aren't checked against measurements."], "members": [{"member": "e⁻ + Mo(EtCp)(CO)2 → Mo(CO)2⁻ + EtCp", "ωB97M-V": 3.4, "PBE0-D3(BJ)": 3.04, "r²SCAN-D4": 2.8, "B2GP-PLYP-D3(BJ)": 3.31}, {"member": "e⁻ + Ru(EtCp)(CO)2 → Ru(CO)2⁻ + EtCp", "ωB97M-V": 2.99, "PBE0-D3(BJ)": 2.69, "r²SCAN-D4": 2.53, "B2GP-PLYP-D3(BJ)": 2.84}, {"member": "e⁻ + Rh(EtCp)(CO)2 → Rh(CO)2⁻ + EtCp", "ωB97M-V": 1.92, "PBE0-D3(BJ)": 1.66, "r²SCAN-D4": 1.48, "B2GP-PLYP-D3(BJ)": 1.6}, {"member": "e⁻ + Ir(EtCp)(CO)2 → Ir(CO)2⁻ + EtCp", "note": "ωB97M-V lies 0.31 eV outside the other functionals' range for this value, so the main value is unsure. In smaller compounds of transition metals where it did so, CCSD(T) usually lay towards the others.", "ωB97M-V": 2.42, "PBE0-D3(BJ)": 2.11, "r²SCAN-D4": 1.82, "B2GP-PLYP-D3(BJ)": 2.08}], "agreement": {"margin": 0.05, "all methods": {"on_each_member's_sign": {"agree": 4, "disagree": 0}, "on_each_pair's_order": {"agree": 6, "disagree": 0}}, "PBE0-D3(BJ) against ωB97M-V": {"on_each_member's_sign": {"agree": 4, "disagree": 0}, "on_each_pair's_order": {"agree": 6, "disagree": 0}, "mean_difference": -0.308, "mean_absolute_difference_as_percent_of_the_mean_size": 11.5, "mean_absolute_difference_in_changes_between_members_as_percent_of_their_mean_size": 6.2}, "r²SCAN-D4 against ωB97M-V": {"on_each_member's_sign": {"agree": 4, "disagree": 0}, "on_each_pair's_order": {"agree": 6, "disagree": 0}, "mean_difference": -0.525, "mean_absolute_difference_as_percent_of_the_mean_size": 19.6, "mean_absolute_difference_in_changes_between_members_as_percent_of_their_mean_size": 12.4}, "B2GP-PLYP-D3(BJ) against ωB97M-V": {"on_each_member's_sign": {"agree": 4, "disagree": 0}, "on_each_pair's_order": {"agree": 6, "disagree": 0}, "mean_difference": -0.225, "mean_absolute_difference_as_percent_of_the_mean_size": 8.4, "mean_absolute_difference_in_changes_between_members_as_percent_of_their_mean_size": 18.4}}}]}